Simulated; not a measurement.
{"formula": "LaNbSn", "space_group": "P4/nmm", "property": "relaxed structure and formation energy", "method": {"name": "r²SCAN", "program": "dft", "known_error": "On alloys and other crystals with few anions or none in our tests, it missed measured formation enthalpies by 0.05 eV per atom and volumes by 1.5% on average. Its competing phases and elements may have used any of our builds. Put on one zero, their energies agreed within 0.13 meV per atom in nine of ten, but about one magnetic run in fifty ended in another state."}, "notes": ["A learned potential took the relaxation's first steps, and DFT finished it. No distortion of lower symmetry was looked for, except any that an order of spins or orbitals brings, so the crystal may be unstable against one.", "The values with spin–orbit coupling rest on a further run, with no atom moved and the spins started along c. All the others leave it out.", "The hull is built from a list of measured and predicted phases of these elements, in the same method. Most of those were relaxed by a learned potential and then loosely by DFT, which in a few left the potential's cell as it was.", "In our tests the cohesive energies of 22 transition metals missed by 0.4 eV per atom on average, and a compound carries its elements' errors in proportion.", "The states at the Fermi level are averaged over about 0.1 eV.", "Our list of phases has no other structure of this formula, so none was compared.", "r²SCAN puts grey tin, the reference for Sn, about 0.1 eV per atom too far below white tin, the metal (against the real difference in Mehl et al., arXiv:2010.07168). So a metal's formation energy can be about 0.1 eV too high for each Sn atom, as our fit to measured intermetallics also finds, with a wide scatter. That changes its energy above the hull only where elemental Sn is a competing phase.", "r²SCAN can give a metal moments that are too large, or that the real one lacks, and can choose the wrong order."], "structure": {"origin_choice": 2, "cell": {"a": 4.28, "c": 8.769}, "sites": [["La", "2c", 0.25, 0.25, 0.3538], ["Nb", "2a", 0.75, 0.25, 0], ["Sn", "2c", 0.25, 0.25, 0.7729]], "relaxed_in": "r²SCAN", "before_relaxation": {"source": "a calculated one from the Alexandria database", "space_group": "P4/nmm", "origin_choice": 2, "cell": {"a": 4.286, "c": 8.708}, "sites": [["La", "2c", 0.25, 0.25, 0.3536], ["Nb", "2a", 0.75, 0.25, 0], ["Sn", "2c", 0.25, 0.25, 0.7698]]}}, "values": {"formation_energy_eV_per_atom": -0.473, "energy_above_hull_meV_per_atom": 145, "cohesive_energy_eV_per_atom": 5.01, "band_gap_eV": 0.0, "states_at_fermi_level_per_eV_per_atom": 0.44, "unenhanced_sommerfeld_coefficient_mJ_per_K2_per_mol_of_atoms": 1.04, "density_g_per_cm3": 7.25, "volume_Å3_per_atom": 26.77, "magnetic_order": "ferromagnetic", "kind_of_order_is_decided_in_this_method": true, "net_moment_μB_per_formula_unit": 0.65, "formation_energy_with_spin_orbit_eV_per_atom": -0.477, "band_gap_with_spin_orbit_eV": 0.0, "states_at_fermi_level_with_spin_orbit_per_eV_per_atom": 0.43, "dimensions_of_bonding": 3, "is_polar": false, "nearest_neighbours_Å": {"Nb–Sn": 2.92, "La–Sn": 3.22}, "neighbours": {"La": "5 Sn (4 at 3.22 and 1 at 3.67 Å), 4 Nb at 3.77 Å and 4 La at 3.97 Å", "Nb": "4 Sn at 2.92 Å, 4 Nb at 3.03 Å and 4 La at 3.77 Å", "Sn": "4 Nb at 2.92 Å and 5 La (4 at 3.22 and 1 at 3.67 Å)"}, "lowest_mixture_of_other_formulas": [{"formula": "La4Sn3", "space_group": "I-43d", "share_of_atoms": 0.583, "formation_energy_eV_per_atom": -0.931, "structure_is_by_analogy": true}, {"formula": "Nb3Sn", "space_group": "Pm-3n", "share_of_atoms": 0.333, "formation_energy_eV_per_atom": -0.226, "structure_is_from": "the Materials Project"}, {"formula": "Nb", "share_of_atoms": 0.083}], "energy_above_that_mixture_meV_per_atom": 145}, "notes_on_the_results": {"notes": ["The formation energy is relative to double hcp La, bcc Nb and grey Sn."]}, "run_times": {"relaxation_and_ground_state": ["The learned potential PET-MAD, first guess at the structure, which DFT may not use (6 atoms): 8 s on 4 vCPUs (AMD EPYC).", "r²SCAN single point, 10 runs: from 9 s (6 atoms, 294 k-points, light settings) to 49 s (12 atoms, 196 k-points, spin-polarised, light settings) on 4 vCPUs (Intel Xeon), summing to 4.3 min.", "r²SCAN single point, 4 runs (spin-polarised): from 15 s (12 atoms, 256 k-points) to 64 s (24 atoms, 96 k-points, light settings) on 16 vCPUs (Intel Xeon), summing to 2.0 min.", "r²SCAN relaxation, 2 runs (spin-polarised): 20 s (6 atoms, 216 k-points, 7 steps) and 42 s (12 atoms, 256 k-points, 5 steps) on 16 vCPUs (Intel Xeon).", "r²SCAN single point with band energies (6 atoms, 512 k-points, bands at 144 k-points, spin-polarised): 24 s on 16 vCPUs (Intel Xeon).", "r²SCAN single point with density of states (6 atoms, 128 k-points, 1,024-point k-mesh for the density of states, spin-polarised): 31 s on 4 vCPUs (Intel Xeon).", "r²SCAN+SOC single point with density of states (6 atoms, 128 k-points, 1,024-point k-mesh for the density of states): 23 s on 16 vCPUs (Intel Xeon).", "Together these used 81 vCPU-minutes."]}}